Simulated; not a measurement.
{"formula": "Ta4Fe4Si7", "space_group": "I4/mmm", "property": "surface energy and work function", "of": {"face": "(1 0 1)", "terminations": ["Ta2Si2, with 2 Fe at 0.46 Å beneath it as cut", "2 Fe, with TaSi3 at 0.46 Å beneath it as cut"]}, "method": {"name": "r²SCAN on a slab", "program": "dft", "known_error": "In our r²SCAN tests on four faces of Fe and Ni, work functions were 0.25 to 1.0 eV too low, and Fe's mean surface energy matched measurement; other magnets' are untested."}, "notes": ["The slab was started in the crystal's magnetic order, and no other was tried at the face.", "The surface stress is rough: in our test on one face of a metal, it went from 0.8 to 1.9 N/m with the mesh and the thickness.", "The moments are sizes, for each element's outermost atoms, however deep those lie. Each is within a sphere whose radius is about 0.4 of its atom's shortest bond, so a change in that bond at the face changes the value by that alone.", "The cut breaks 16.2 Ta–Si (2.64 to 2.78 Å), 13.9 Fe–Si (2.31 to 2.36 Å), 11.6 Ta–Ta (3.05 to 3.39 Å), 9.3 Ta–Fe (3.02 to 3.05 Å), 4.6 Fe–Fe (2.43 Å) and 1.2 Si–Si (2.44 Å) bonds per nm², for the two new faces together.", "The slab's two sides differ, so its energy and stress are their means, and any pair of numbers is in the order of the terminations.", "The slab is bare and stoichiometric. A learned potential (PET-OMat) chose its cut and starting positions, from which r²SCAN relaxed it, with its middle held. A reconstruction may have been missed, and no other thickness was tried.", "The values leave out spin–orbit coupling.", "The remaining notes are on the crystal's structure and ground state.", "r²SCAN can give a metal moments that are too large, or that the real one lacks, and can choose the wrong order."], "structure": {"cell": {"a": 12.691, "c": 4.867}, "sites": [["Ta", "8h", 0.3665, 0.3665, 0], ["Ta", "8i", 0.1889, 0, 0], ["Fe", "16k", 0.1494, 0.6494, 0.25], ["Si", "4e", 0, 0, 0.2502], ["Si", "8h", 0.2074, 0.2074, 0], ["Si", "8i", 0.4067, 0, 0], ["Si", "8j", 0.2059, 0.5, 0]], "relaxed_in": "r²SCAN", "starting_structure": "a calculated one from the Materials Project", "slab": {"atoms": 90, "thickness_A": 13.6, "surface_cell": {"a": 9.3, "b": 9.3, "gamma": 86.1}}}, "values": {"mean_surface_energy_J_per_m2": 2.4, "work_function_eV": [4.22, 4.35], "mean_tensile_surface_stress_averaged_over_directions_N_per_m": 1.9, "outer_atoms_move_out_from_slab_middle_A": [{"Ta": -0.29, "Si": -0.07}, {"Fe": -0.04}], "moment_within_spheres_of_topmost_atoms_μB": [{"Fe": 2.26}, {"Fe": 2.72}], "their_moment_within_spheres_in_the_crystal_μB": [{"Fe": 1.58}, {"Fe": 1.58}]}, "ground_state": {"method": "r²SCAN", "program": "dft", "energy_above_hull_meV_per_atom": 0, "magnetic_order": "antiferromagnetic"}, "notes_on_the_results": {"notes": ["Another cut of this face gives 2.4 J/m², as the mean of its two sides.", "Another cut of this face gives 2.43 J/m²."]}, "run_times": {"this_property": ["The learned potential PET-OMat, first guess at the structure, which DFT may not use (30 atoms): 12 s on 4 vCPUs (AMD EPYC).", "The learned potential PET-OMat, screening and relaxations of candidate slabs, 4 runs: from 54 s (at most 96 atoms, 1 face) to 3.7 min (at most 145 atoms, 3 faces) on 16 vCPUs (AMD EPYC), summing to 8.1 min.", "r²SCAN relaxation in a fixed cell, 6 runs (spin-polarised, cell with vacuum): from 2.0 min (60 atoms, 24 k-points, 6 steps) to 13 min (90 atoms, 16 k-points, 14 steps) on 16 vCPUs (AMD EPYC), summing to 48 min.", "r²SCAN single point, 9 runs (spin-polarised): from 2.5 min (60 atoms, 60 k-points, cell with vacuum) to 11 min (90 atoms, 36 k-points, cell with vacuum) on 16 vCPUs (AMD EPYC), summing to 56 min.", "Together these used 30 vCPU-hours.", "These runs were for 6 cuts of its faces together."]}}